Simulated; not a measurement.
{"formula": "FeIr5", "space_group": "Cm", "property": "magnetic ground state among collinear orders", "method": {"name": "r²SCAN", "program": "dft", "known_error": "On metals of V to Ni other than oxides and halides in our tests, it told rightly whether a magnet has a net moment or is an antiferromagnet in 82 of 96, made strong magnets' net moments 14% too large on average, and gave moments to 13 of 22 that have no magnetic order. Its competing phases and elements may have used any of our builds. Put on one zero, their energies agreed within 0.13 meV per atom in nine of ten, but about one magnetic run in fifty ended in another state."}, "notes": ["The moments are spins alone, and a site's is that within a sphere whose radius is about 0.4 of its atom's shortest bond.", "A label such as Ir1 counts that element's sites, in the structure's order.", "The values with spin–orbit coupling rest on a further run, with no atom moved and the spins started along c. All the others leave it out.", "r²SCAN puts the magnetic metals Cr, Fe and Co too low in energy beside many of their compounds, so one that has been made can seem unstable, most of all where that element is among its competing phases.", "Plain r²SCAN's moments in the antiferromagnetic metals that we tested were about right where the measured ones are large, but 1 to 2 μB too high where those are about 2 μB or less. Plain r²SCAN also gives moments, small or large, to many metals that have no magnetic order."], "caution": "Some of these results are doubtful; see the notes after them.", "structure": {"cell": {"a": 9.837, "b": 2.72, "c": 6.476, "beta": 104.68}, "sites": [["Fe", "2a", 0, 0, 0], ["Ir", "2a", 0.0553, 0, 0.6143], ["Ir", "2a", 0.3342, 0, 0.6754], ["Ir", "2a", 0.3894, 0, 0.2767], ["Ir", "2a", 0.6658, 0, 0.3317], ["Ir", "2a", 0.7234, 0, 0.9509]], "relaxed_in": "r²SCAN", "starting_structure": "a calculated one from the Alexandria database"}, "values": {"magnetic_order": "antiferromagnetic", "kind_of_order_is_decided_in_this_method": true, "net_moment_μB_per_formula_unit": 0.0, "site_moments_μB": {"Fe": [3.25, -3.25], "Ir1": [0.07, -0.07], "Ir2": [0.17, -0.17], "Ir3": [0.17, -0.17], "Ir4": [0.15, -0.15], "Ir5": [0.07, -0.07]}, "with_spin_orbit": {"sizes_of_spin_moments_μB": {"Fe": 3.23, "Ir": 0.12}}, "without_it_on_the_same_k_points": {"sizes_of_spin_moments_μB": {"Fe": 3.25, "Ir": 0.12}}, "list_of_orders": [{"order": "the ground state's order (spins opposed in none of the Fe–Fe pairs at 2.72 Å, all at 5.12 Å, all at 6.41 Å and none at 6.45 Å)", "energy_meV_per_magnetic_atom": -63}, {"order": "spins opposed in none of the Fe–Fe pairs at 2.72 Å, all at 5.12 Å, all at 6.41 Å and half at 6.45 Å", "energy_meV_per_magnetic_atom": -57}, {"order": "spins opposed in none of the Fe–Fe pairs at 2.72 Å, all at 5.12 Å, all at 6.41 Å and all at 6.45 Å", "energy_meV_per_magnetic_atom": -56}, {"order": "spins opposed in none of the Fe–Fe pairs at 2.72 Å, none at 5.12 Å, none at 6.41 Å and all at 6.45 Å", "energy_meV_per_magnetic_atom": -36}, {"order": "spins opposed in all of the Fe–Fe pairs at 2.72 Å, half at 5.12 Å, half at 6.41 Å and none at 6.45 Å", "energy_meV_per_magnetic_atom": -0.9}, {"order": "parallel spins", "energy_meV_per_magnetic_atom": 0}]}, "ground_state": {"method": "r²SCAN", "program": "dft", "energy_above_hull_meV_per_atom": 54}, "notes_on_the_results": {"notes": ["By their coarse meshes of k-points, the list's energies can be several meV off.", "Another structure of this formula, one from Alexandria in space group Cmmm, lies 32 meV per atom below the crystal.", "Spins are parallel out to 2.72 Å, and opposed in all of the Fe–Fe pairs at 5.10 Å and in none at 5.44 Å. The spins form alternating (100) layers, 4.8 Å apart.", "This is the lowest state found from ten collinear starts. The list's distances and energies, per Fe, are from rougher runs with fewer k-points, on the structure relaxed from parallel spins. With the two compared states relaxed and with the full k-points, this state lies 70 meV per Fe below parallel spins. The list leaves out further states, from −14.9 up."]}}